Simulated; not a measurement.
{"formula": "NaGaTeO5", "space_group": "C2/c", "property": "spin–orbit splittings at the band edges", "method": {"name": "r²SCAN with spin–orbit coupling", "program": "dft", "known_error": "In our tests on 11 semiconductors with no atom heavier than tellurium, r²SCAN's split-off energies were typically 5% under the measured ones (in Carrier and Wei, arXiv:cond-mat/0403409), while its gaps are usually too narrow, and its spin splittings have had only one test against measurement (Sakano et al., arXiv:1205.3005)."}, "notes": ["The bands, and so the gap, were made self-consistent with spin–orbit coupling, with no atom moved.", "The crystal has an inversion, which with time reversal keeps every level twofold, so no band's spins are split.", "The remaining notes are on the crystal's structure and ground state.", "The gap in r²SCAN is typically 20 to 30% too narrow, by our tests."], "structure": {"cell": {"a": 6.675, "b": 8.992, "c": 7.277, "beta": 114.9}, "sites": [["Na", "4e", 0, 0.3353, 0.25], ["Ga", "4e", 0, 0.6908, 0.25], ["Te", "4a", 0, 0, 0], ["O", "4e", 0, 0.0766, 0.25], ["O", "8f", 0.1095, 0.1922, 0.6075], ["O", "8f", 0.2019, 0.4397, 0.9243]], "relaxed_in": "r²SCAN", "starting_structure": "a calculated one from the Alexandria database"}, "values": {"r²SCAN_gap_without_the_coupling_eV": 2.58, "r²SCAN_gap_with_the_coupling_eV": 2.59, "valence_top_at": "Γ", "conduction_bottom_at": "Γ", "valence_spin_splitting_meV": 0, "valence_spin_splitting_coefficient_α_eV_Å": 0, "conduction_spin_splitting_meV": 0, "conduction_spin_splitting_coefficient_α_eV_Å": 0}, "ground_state": {"method": "r²SCAN", "program": "dft", "energy_above_hull_meV_per_atom": 0, "magnetic_order": "none"}, "notes_on_the_results": {"notes": ["Without the coupling, neither edge is a threefold level that lies clear of the other bands, so no split-off energy is given."]}, "run_times": {"this_property": ["r²SCAN+SOC single point with band energies (16 atoms, 48 k-points, with a search for the band edges over many further k-points): 26 s on 16 vCPUs (Intel Xeon)."]}}